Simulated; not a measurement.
{"formula": "Ni4AgZn5", "space_group": "P4/mmm", "property": "plasma frequency and Fermi velocity", "method": {"name": "r²SCAN", "program": "The DFT code and BoltzTraP2 26.3.1", "known_error": "In our tests on 28 metals, its plasma frequencies missed the measured ones by 13% in the median and were mostly too high, most of all in the magnets Fe and FeSn, at 1.7 and 2.6 times the measured."}, "notes": ["BoltzTraP2 interpolated the bands from 180 irreducible k-points. The sums over the Fermi surface are at 300 K, without spin–orbit coupling. The plasma frequency is Drude's, unscreened. All electrons are taken to have one mean free path λ, which isn't calculated. Correlations that make electrons heavier are left out."], "values": {"plasma_frequency_eV": 6.21, "rms_fermi_velocity_1e5_m_per_s": 7.63, "resistivity_times_mean_free_path_1e-16_ohm_m2": 10.7, "lowest_plasma_frequency_eV": 5.63, "highest_plasma_frequency_eV": 7.24, "resistivity_times_mean_free_path_along_best_axis_1e-16_ohm_m2": 8.91, "resistivity_times_mean_free_path_along_worst_axis_1e-16_ohm_m2": 11.9}, "structure": {"cell": {"a": 2.723, "c": 16.671}, "sites": [["Ni", "2g", 0, 0, 0.218], ["Ni", "2g", 0, 0, 0.4062], ["Ag", "1a", 0, 0, 0], ["Zn", "1d", 0.5, 0.5, 0.5], ["Zn", "2h", 0.5, 0.5, 0.124], ["Zn", "2h", 0.5, 0.5, 0.3125]], "relaxed_in": "r²SCAN", "starting_structure": "a calculated one from the Alexandria database"}, "ground_state": {"method": "r²SCAN", "program": "dft", "energy_above_hull_meV_per_atom": 12, "magnetic_order": "none"}, "notes_on_the_results": {"notes": ["The plasma frequency is 5.63 eV in the ab plane and 7.24 along c, with a root mean square of 6.21. On their own k-mesh, these sums have 0.31 states per eV and atom at the Fermi level.", "The resistivity times λ is 11.9 × 10⁻¹⁶ Ω m² in the ab plane and 8.91 along c, with a harmonic mean of 10.7."]}, "run_times": {"this_property": ["r²SCAN single point with band energies (10 atoms, 392 k-points, bands at 77 k-points): 19 s on 4 vCPUs (AMD EPYC).", "r²SCAN single point with band energies, 2 runs (10 atoms, 392 k-points): 11 s (bands at 180 k-points) and 16 s (bands at 320 k-points) on 16 vCPUs (AMD EPYC).", "BoltzTraP2, band interpolation and Boltzmann transport, 2 runs (10 atoms, 14 bands): 17 s (180 irreducible k-points) and 21 s (77 irreducible k-points) on 4 vCPUs (AMD EPYC).", "Together these used 11 vCPU-minutes."]}}